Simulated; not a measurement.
{"material": "amorphous B₀.₈Mg₀.₂O₁.₄ on GaN", "family": "amorphous insulators on GaN and silicon carbide", "design": {"channel": "GaN", "host": "B", "guest": "Mg", "share": 0.2, "nitrogen": 0}, "what": "one periodic stack of amorphous B₀.₈Mg₀.₂O₁.₄ and GaN(0001), with two interfaces", "formula": "Ga120Mg12B48H18N120O93", "method": "Quenched from the melt with the learned potential PET-MAD, and partly relaxed in r²SCAN with the channel's inner planes held. The barriers use this stack's line-up, HSE06 edges for the channel, and dielectric-dependent PBE0 edges for the vibrating glass. The channel is two mirrored halves, whose backs are capped with hydrogen and face each other across a gap.", "check_against_measurements": {"summary": "Barriers for holes were compared with 18 photoemission values from three groups, mostly of simple oxides on GaN. A change of insulator within one group's values was 0.63 eV off, against 1.03 eV for predicting no change, but among the metal oxides alone it was hardly better than predicting no change. Barriers for electrons failed the same check (1.6 eV off, no better than no change), and oxynitrides, the interface's own dipole and the other properties are unchecked.", "properties": {"barrier for holes": {"bar": "missed, with an error in a change of 0.63 eV, where 0.5 was allowed and predicting no change gives 1.03", "least_change_taken_as_resolved": "0.65 eV"}}, "failed": {"barrier for electrons": "an error in a change of 1.63 eV, against a bar of 0.50 and 1.60 for predicting no change"}}, "known_limit": "Against 12 measured cases on GaN and SiC, ten of this method's conduction edges were within about 0.8 eV, as often high as low. MgO's was about 3 eV too low, and that of an oxide of Al and Ti 1.5 eV too high. So a change in the barrier for electrons between insulators was no better than predicting none.", "caveats": ["By our own rule, a cell is partly crystallised if its cations' strongest Bragg peak is over half a perfect crystal's. Glassy ones have 0.15 to 0.4 of it, and some lie between.", "The hybrid's gaps of these glasses can miss those of real films by about 2 eV either way. Silica's is 9.9 eV against a measured 8.9 (Afanas'ev and Stesmans, 2000), and MgO's barriers on GaN are 2.3 eV for holes and 0.1 for electrons, against a measured 1.2 and 2.8 (Supardan and colleagues, 2019)."], "quench_ps": 13.8, "partly_crystallised": false, "strongest_bragg_peak_of_the_cations": 0.151, "barriers_ev": {"electrons": 3.775, "holes": 2.016}, "r2scan_gap_at_one_k_point_ev": 0.487, "largest_force_left_ev_angstrom": 0.092, "structure_from_learned_potential": {"lattice_angstrom": [[9.567, 5.524, 0.0], [-9.567, 5.524, 0.0], [0.0, 0.0, 48.252]], "sites_fractional": [["Ga", 0.0047, 0.4982, 0.5818], ["Ga", 0.1711, 0.8365, 0.582], ["Ga", 0.9973, 0.996, 0.5814], ["Ga", 0.1632, 0.3324, 0.5807], ["Ga", 0.3392, 0.669, 0.5814], ["Ga", 0.3286, 0.1612, 0.5814], ["Ga", 0.4983, 0.4973, 0.5806], ["Ga", 0.6634, 0.8299, 0.5812], ["Ga", 0.5056, 0.0029, 0.5815], ["Ga", 0.6644, 0.3373, 0.5829], ["Ga", 0.8379, 0.6737, 0.5823], ["Ga", 0.8289, 0.1649, 0.5823], ["N", 0.1694, 0.668, 0.569], ["N", 0.3383, 0.0006, 0.5682], ["N", 0.1635, 0.1657, 0.5686], ["N", 0.3312, 0.4979, 0.568], ["N", 0.5011, 0.8371, 0.5672], ["N", 0.4955, 0.3276, 0.5679], ["N", 0.667, 0.6642, 0.568], ["N", 0.8311, 0.9992, 0.5687], ["N", 0.6673, 0.1729, 0.5684], ["N", 0.8368, 0.5029, 0.5704], ["N", 0.0056, 0.8354, 0.5675], ["N", 0.9954, 0.329, 0.5679], ["Ga", 0.1673, 0.6673, 0.5283], ["Ga", 0.3343, 1.0, 0.5279], ["Ga", 0.1663, 0.1664, 0.5279], ["Ga", 0.3332, 0.4999, 0.5277], ["Ga", 0.5002, 0.8341, 0.5275], ["Ga", 0.4995, 0.332, 0.5278], ["Ga", 0.667, 0.6665, 0.5278], ["Ga", 0.8329, 0.0, 0.5281], ["Ga", 0.6666, 0.1677, 0.5281], ["Ga", 0.8337, 0.5004, 0.5287], ["Ga", 0.001, 0.8336, 0.5276], ["Ga", 0.9989, 0.3324, 0.5277], ["N", 0.0, 0.5, 0.5144], ["N", 0.1667, 0.8333, 0.5144], ["N", 0.0, 0.0, 0.5144], ["N", 0.1667, 0.3333, 0.5144], ["N", 0.3333, 0.6667, 0.5144], ["N", 0.3333, 0.1667, 0.5144], ["N", 0.5, 0.5, 0.5144], ["N", 0.6667, 0.8333, 0.5144], ["N", 0.5, 0.0, 0.5144], ["N", 0.6667, 0.3333, 0.5144], ["N", 0.8333, 0.6667, 0.5144], ["N", 0.8333, 0.1667, 0.5144], ["Ga", 0.0, 0.5, 0.4738], ["Ga", 0.1667, 0.8333, 0.4738], ["Ga", 0.0, 0.0, 0.4738], ["Ga", 0.1667, 0.3333, 0.4738], ["Ga", 0.3333, 0.6667, 0.4738], ["Ga", 0.3333, 0.1667, 0.4738], ["Ga", 0.5, 0.5, 0.4738], ["Ga", 0.6667, 0.8333, 0.4738], ["Ga", 0.5, 0.0, 0.4738], ["Ga", 0.6667, 0.3333, 0.4738], ["Ga", 0.8333, 0.6667, 0.4738], ["Ga", 0.8333, 0.1667, 0.4738], ["N", 0.1667, 0.6667, 0.4606], ["N", 0.3333, 1.0, 0.4606], ["N", 0.1667, 0.1667, 0.4606], ["N", 0.3333, 0.5, 0.4606], ["N", 0.5, 0.8333, 0.4606], ["N", 0.5, 0.3333, 0.4606], ["N", 0.6667, 0.6667, 0.4606], ["N", 0.8333, 1.0, 0.4606], ["N", 0.6667, 0.1667, 0.4606], ["N", 0.8333, 0.5, 0.4606], ["N", 0.0, 0.8333, 0.4606], ["N", 1.0, 0.3333, 0.4606], ["Ga", 0.1667, 0.6667, 0.42], ["Ga", 0.3333, 1.0, 0.42], ["Ga", 0.1667, 0.1667, 0.42], ["Ga", 0.3333, 0.5, 0.42], ["Ga", 0.5, 0.8333, 0.42], ["Ga", 0.5, 0.3333, 0.42], ["Ga", 0.6667, 0.6667, 0.42], ["Ga", 0.8333, 1.0, 0.42], ["Ga", 0.6667, 0.1667, 0.42], ["Ga", 0.8333, 0.5, 0.42], ["Ga", 0.0, 0.8333, 0.42], ["Ga", 1.0, 0.3333, 0.42], ["N", 0.0, 0.5, 0.4067], ["N", 0.1667, 0.8333, 0.4067], ["N", 0.0, 0.0, 0.4067], ["N", 0.1667, 0.3333, 0.4067], ["N", 0.3333, 0.6667, 0.4067], ["N", 0.3333, 0.1667, 0.4067], ["N", 0.5, 0.5, 0.4067], ["N", 0.6667, 0.8333, 0.4067], ["N", 0.5, 0.0, 0.4067], ["N", 0.6667, 0.3333, 0.4067], ["N", 0.8333, 0.6667, 0.4067], ["N", 0.8333, 0.1667, 0.4067], ["Ga", 0.0, 0.5, 0.3662], ["Ga", 0.1667, 0.8333, 0.3662], ["Ga", 0.0, 0.0, 0.3662], ["Ga", 0.1667, 0.3333, 0.3662], ["Ga", 0.3333, 0.6667, 0.3662], ["Ga", 0.3333, 0.1667, 0.3662], ["Ga", 0.5, 0.5, 0.3662], ["Ga", 0.6667, 0.8333, 0.3662], ["Ga", 0.5, 0.0, 0.3662], ["Ga", 0.6667, 0.3333, 0.3662], ["Ga", 0.8333, 0.6667, 0.3662], ["Ga", 0.8333, 0.1667, 0.3662], ["N", 0.1667, 0.6667, 0.3529], ["N", 0.3333, 1.0, 0.3529], ["N", 0.1667, 0.1667, 0.3529], ["N", 0.3333, 0.5, 0.3529], ["N", 0.5, 0.8333, 0.3529], ["N", 0.5, 0.3333, 0.3529], ["N", 0.6667, 0.6667, 0.3529], ["N", 0.8333, 1.0, 0.3529], ["N", 0.6667, 0.1667, 0.3529], ["N", 0.8333, 0.5, 0.3529], ["N", 0.0, 0.8333, 0.3529], ["N", 1.0, 0.3333, 0.3529], ["H", 0.3333, 1.0, 0.3318], ["H", 0.1667, 0.1667, 0.3318], ["H", 0.3333, 0.5, 0.3318], ["H", 0.5, 0.8333, 0.3318], ["H", 0.6667, 0.6667, 0.3318], ["H", 0.6667, 0.1667, 0.3318], ["H", 0.8333, 0.5, 0.3318], ["H", 0.0, 0.8333, 0.3318], ["H", 1.0, 0.3333, 0.3318], ["Ga", 0.9908, 0.4982, 0.0017], ["Ga", 0.17, 0.8348, 0.9995], ["Ga", 0.9945, 0.9982, 0.997], ["Ga", 0.1645, 0.331, 0.9996], ["Ga", 0.3262, 0.6638, 0.0024], ["Ga", 0.3434, 0.1758, 0.0004], ["Ga", 0.498, 0.5075, 0.0037], ["Ga", 0.665, 0.8314, 0.0021], ["Ga", 0.4966, 0.9968, 0.9997], ["Ga", 0.6483, 0.3244, 0.0012], ["Ga", 0.829, 0.6612, 0.0013], ["Ga", 0.8385, 0.1665, 0.0009], ["N", 0.1606, 0.6653, 0.0139], ["N", 0.3332, 0.0039, 0.0131], ["N", 0.1666, 0.1634, 0.0111], ["N", 0.3288, 0.4999, 0.0154], ["N", 0.4953, 0.8307, 0.0135], ["N", 0.4966, 0.3426, 0.0162], ["N", 0.6678, 0.6669, 0.0148], ["N", 0.8316, 0.9962, 0.0142], ["N", 0.6661, 0.1645, 0.0116], ["N", 0.8207, 0.4888, 0.0142], ["N", 0.0, 0.8304, 0.0121], ["N", 0.0023, 0.3377, 0.0135], ["Ga", 0.1659, 0.6669, 0.0542], ["Ga", 0.3329, 0.0003, 0.0537], ["Ga", 0.1663, 0.1657, 0.0528], ["Ga", 0.3324, 0.4996, 0.0549], ["Ga", 0.4995, 0.833, 0.0541], ["Ga", 0.4996, 0.3344, 0.0555], ["Ga", 0.6673, 0.6667, 0.0548], ["Ga", 0.834, 0.9993, 0.054], ["Ga", 0.6671, 0.1663, 0.0534], ["Ga", 0.8316, 0.4985, 0.0543], ["Ga", 0.0006, 0.8336, 0.0529], ["Ga", 0.0012, 0.3343, 0.0539], ["N", 0.0, 0.5, 0.0671], ["N", 0.1667, 0.8333, 0.0671], ["N", 0.0, 0.0, 0.0671], ["N", 0.1667, 0.3333, 0.0671], ["N", 0.3333, 0.6667, 0.0671], ["N", 0.3333, 0.1667, 0.0671], ["N", 0.5, 0.5, 0.0671], ["N", 0.6667, 0.8333, 0.0671], ["N", 0.5, 0.0, 0.0671], ["N", 0.6667, 0.3333, 0.0671], ["N", 0.8333, 0.6667, 0.0671], ["N", 0.8333, 0.1667, 0.0671], ["Ga", 0.0, 0.5, 0.1076], ["Ga", 0.1667, 0.8333, 0.1076], ["Ga", 0.0, 0.0, 0.1076], ["Ga", 0.1667, 0.3333, 0.1076], ["Ga", 0.3333, 0.6667, 0.1076], ["Ga", 0.3333, 0.1667, 0.1076], ["Ga", 0.5, 0.5, 0.1076], ["Ga", 0.6667, 0.8333, 0.1076], ["Ga", 0.5, 0.0, 0.1076], ["Ga", 0.6667, 0.3333, 0.1076], ["Ga", 0.8333, 0.6667, 0.1076], ["Ga", 0.8333, 0.1667, 0.1076], ["N", 0.1667, 0.6667, 0.1209], ["N", 0.3333, 1.0, 0.1209], ["N", 0.1667, 0.1667, 0.1209], ["N", 0.3333, 0.5, 0.1209], ["N", 0.5, 0.8333, 0.1209], ["N", 0.5, 0.3333, 0.1209], ["N", 0.6667, 0.6667, 0.1209], ["N", 0.8333, 1.0, 0.1209], ["N", 0.6667, 0.1667, 0.1209], ["N", 0.8333, 0.5, 0.1209], ["N", 0.0, 0.8333, 0.1209], ["N", 1.0, 0.3333, 0.1209], ["Ga", 0.1667, 0.6667, 0.1615], ["Ga", 0.3333, 1.0, 0.1615], ["Ga", 0.1667, 0.1667, 0.1615], ["Ga", 0.3333, 0.5, 0.1615], ["Ga", 0.5, 0.8333, 0.1615], ["Ga", 0.5, 0.3333, 0.1615], ["Ga", 0.6667, 0.6667, 0.1615], ["Ga", 0.8333, 1.0, 0.1615], ["Ga", 0.6667, 0.1667, 0.1615], ["Ga", 0.8333, 0.5, 0.1615], ["Ga", 0.0, 0.8333, 0.1615], ["Ga", 1.0, 0.3333, 0.1615], ["N", 0.0, 0.5, 0.1747], ["N", 0.1667, 0.8333, 0.1747], ["N", 0.0, 0.0, 0.1747], ["N", 0.1667, 0.3333, 0.1747], ["N", 0.3333, 0.6667, 0.1747], ["N", 0.3333, 0.1667, 0.1747], ["N", 0.5, 0.5, 0.1747], ["N", 0.6667, 0.8333, 0.1747], ["N", 0.5, 0.0, 0.1747], ["N", 0.6667, 0.3333, 0.1747], ["N", 0.8333, 0.6667, 0.1747], ["N", 0.8333, 0.1667, 0.1747], ["Ga", 0.0, 0.5, 0.2153], ["Ga", 0.1667, 0.8333, 0.2153], ["Ga", 0.0, 0.0, 0.2153], ["Ga", 0.1667, 0.3333, 0.2153], ["Ga", 0.3333, 0.6667, 0.2153], ["Ga", 0.3333, 0.1667, 0.2153], ["Ga", 0.5, 0.5, 0.2153], ["Ga", 0.6667, 0.8333, 0.2153], ["Ga", 0.5, 0.0, 0.2153], ["Ga", 0.6667, 0.3333, 0.2153], ["Ga", 0.8333, 0.6667, 0.2153], ["Ga", 0.8333, 0.1667, 0.2153], ["N", 0.1667, 0.6667, 0.2286], ["N", 0.3333, 1.0, 0.2286], ["N", 0.1667, 0.1667, 0.2286], ["N", 0.3333, 0.5, 0.2286], ["N", 0.5, 0.8333, 0.2286], ["N", 0.5, 0.3333, 0.2286], ["N", 0.6667, 0.6667, 0.2286], ["N", 0.8333, 1.0, 0.2286], ["N", 0.6667, 0.1667, 0.2286], ["N", 0.8333, 0.5, 0.2286], ["N", 0.0, 0.8333, 0.2286], ["N", 1.0, 0.3333, 0.2286], ["H", 0.3333, 1.0, 0.2497], ["H", 0.1667, 0.1667, 0.2497], ["H", 0.3333, 0.5, 0.2497], ["H", 0.5, 0.8333, 0.2497], ["H", 0.6667, 0.6667, 0.2497], ["H", 0.6667, 0.1667, 0.2497], ["H", 0.8333, 0.5, 0.2497], ["H", 0.0, 0.8333, 0.2497], ["H", 1.0, 0.3333, 0.2497], ["O", 0.5512, 0.404, 0.6596], ["B", 0.0033, 0.7897, 0.9157], ["O", 0.8805, 0.0283, 0.9278], ["B", 0.6401, 0.2556, 0.8346], ["B", 0.9342, 0.9461, 0.9364], ["B", 0.7435, 0.361, 0.7909], ["O", 0.9199, 0.8447, 0.9178], ["O", 0.0018, 0.7249, 0.6969], ["O", 0.6599, 0.8045, 0.965], ["O", 0.2419, 0.369, 0.9641], ["O", 0.1583, 0.4727, 0.6582], ["O", 0.5198, 0.6492, 0.7587], ["O", 0.5393, 0.0243, 0.6207], ["O", 0.2788, 0.1576, 0.7912], ["O", 0.4997, 0.7919, 0.6575], ["B", 0.2285, 0.8229, 0.9063], ["O", 0.4455, 0.1426, 0.8843], ["O", 0.3485, 0.4307, 0.8504], ["B", 0.1187, 0.4276, 0.6322], ["Mg", 0.2914, 0.561, 0.8253], ["O", 0.1372, 0.3901, 0.807], ["Mg", 0.0215, 0.7705, 0.7838], ["O", 0.6497, 0.8508, 0.8075], ["B", 0.5618, 0.4107, 0.631], ["B", 0.8619, 0.1186, 0.9437], ["O", 0.1389, 0.3248, 0.6197], ["B", 0.5023, 0.2307, 0.9428], ["O", 0.3148, 0.0083, 0.6585], ["Mg", 0.1613, 0.179, 0.6413], ["O", 0.7531, 0.5752, 0.6998], ["O", 0.5995, 0.871, 0.739], ["O", 0.2778, 0.1125, 0.6188], ["Mg", 0.4448, 0.1288, 0.7838], ["O", 0.2349, 0.7251, 0.6776], ["O", 0.7202, 0.3784, 0.8486], ["B", 0.7634, 0.9821, 0.8003], ["B", 0.669, 0.0873, 0.6883], ["Mg", 0.5245, 0.8884, 0.779], ["B", 0.9055, 0.8434, 0.6316], ["O", 0.8543, 0.9797, 0.6928], ["O", 0.4793, 0.5564, 0.964], ["O", 0.4145, 0.9526, 0.8038], ["O", 0.0499, 0.9652, 0.7796], ["O", 0.9769, 0.5307, 0.9637], ["B", 0.598, 0.7439, 0.7391], ["O", 0.2238, 0.821, 0.9623], ["Mg", 0.6924, 0.3504, 0.668], ["B", 0.3953, 0.6001, 0.7726], ["O", 0.3545, 0.6094, 0.9025], ["O", 0.6276, 0.2582, 0.9321], ["O", 0.6605, 0.1338, 0.6613], ["O", 0.1611, 0.7673, 0.8081], ["O", 0.5842, 0.1329, 0.8487], ["O", 0.5466, 0.981, 0.6985], ["O", 0.647, 0.1235, 0.895], ["O", 0.8784, 0.839, 0.6595], ["O", 0.9903, 0.1709, 0.724], ["Mg", 0.1523, 0.6295, 0.9418], ["O", 0.3302, 0.2134, 0.8383], ["O", 0.7917, 0.1486, 0.7026], ["B", 0.9408, 0.9577, 0.6754], ["B", 0.2325, 0.1412, 0.8183], ["O", 0.9257, 0.8173, 0.8143], ["B", 0.4983, 0.539, 0.8525], ["O", 0.541, 0.5876, 0.8802], ["B", 0.6705, 0.1056, 0.6322], ["O", 0.6835, 0.7213, 0.7226], ["O", 0.169, 0.1318, 0.7438], ["O", 0.3687, 0.6829, 0.7888], ["B", 0.8817, 0.0981, 0.7062], ["B", 0.3529, 0.9059, 0.949], ["O", 0.1014, 0.0523, 0.8263], ["O", 0.2621, 0.9878, 0.7611], ["O", 0.0014, 0.7153, 0.7467], ["B", 0.5094, 0.2044, 0.7217], ["Mg", 0.4333, 0.924, 0.6588], ["B", 0.1844, 0.0616, 0.7679], ["B", 0.6346, 0.762, 0.8289], ["Mg", 0.0736, 0.6018, 0.6541], ["O", 0.6049, 0.2645, 0.703], ["O", 0.4427, 0.9521, 0.745], ["O", 0.4933, 0.2363, 0.9715], ["O", 0.7284, 0.0665, 0.7874], ["O", 0.982, 0.9765, 0.6195], ["B", 0.7084, 0.4967, 0.8453], ["O", 0.3095, 0.4566, 0.7706], ["O", 0.3905, 0.2098, 0.9274], ["B", 0.8774, 0.6099, 0.6881], ["B", 0.2743, 0.7689, 0.7031], ["Mg", 0.2639, 0.1041, 0.6866], ["O", 0.3791, 0.6765, 0.6181], ["O", 0.2943, 0.6081, 0.9636], ["B", 0.5094, 0.7618, 0.6305], ["B", 0.2649, 0.9932, 0.6321], ["O", 0.8643, 0.3722, 0.7947], ["O", 0.3513, 0.9056, 0.9203], ["B", 0.3315, 0.5053, 0.9615], ["O", 0.9744, 0.6627, 0.9277], ["O", 0.6197, 0.2573, 0.8062], ["B", 0.4982, 0.8929, 0.7238], ["O", 0.3098, 0.2805, 0.67], ["B", 0.6808, 0.1789, 0.9209], ["O", 0.9989, 0.9547, 0.9609], ["B", 0.3885, 0.2073, 0.8986], ["B", 0.3336, 0.3039, 0.8577], ["B", 0.9943, 0.9711, 0.8067], ["O", 0.796, 0.1645, 0.6203], ["O", 0.3809, 0.758, 0.7148], ["O", 0.6367, 0.8154, 0.6183], ["O", 0.2169, 0.8373, 0.7199], ["O", 0.6459, 0.3588, 0.6212], ["B", 0.3257, 0.9704, 0.7371], ["O", 0.8305, 0.6229, 0.8438], ["Mg", 0.9273, 0.2401, 0.7942], ["B", 0.1815, 0.3742, 0.7823], ["O", 0.9254, 0.1613, 0.9689], ["B", 0.6208, 0.3998, 0.7531], ["O", 0.6006, 0.4851, 0.7367], ["O", 0.4753, 0.9779, 0.9622], ["O", 0.1946, 0.6858, 0.9016], ["O", 0.746, 0.7847, 0.845], ["B", 0.2873, 0.8545, 0.8053], ["O", 0.2044, 0.8623, 0.6201], ["O", 0.0781, 0.0512, 0.674], ["O", 0.4917, 0.4624, 0.6175], ["O", 0.3749, 0.0874, 0.7175], ["O", 0.5796, 0.4781, 0.8427], ["O", 0.7155, 0.4463, 0.774], ["O", 0.8998, 0.0285, 0.8065], ["B", 0.0823, 0.1855, 0.7438], ["O", 0.5734, 0.6897, 0.9228], ["O", 0.5322, 0.2535, 0.7501], ["O", 0.4478, 0.5197, 0.6842], ["O", 0.7775, 0.1714, 0.9367], ["B", 0.2785, 0.6446, 0.8845], ["O", 0.1319, 0.8636, 0.9031], ["O", 0.8076, 0.6122, 0.9644], ["B", 0.5589, 0.1342, 0.8766], ["B", 0.4865, 0.625, 0.9006], ["O", 0.0785, 0.26, 0.7671], ["O", 0.0504, 0.4913, 0.6189], ["B", 0.4297, 0.4057, 0.6719], ["Mg", 0.3506, 0.6125, 0.6724], ["O", 0.2697, 0.6464, 0.858], ["B", 0.0591, 0.7545, 0.7226], ["B", 0.8356, 0.7434, 0.835], ["O", 0.3314, 0.2757, 0.8858], ["O", 0.5078, 0.6497, 0.8337], ["B", 0.6782, 0.5957, 0.7194], ["B", 0.5768, 0.6917, 0.9502], ["O", 0.8624, 0.7183, 0.619], ["B", 0.9088, 0.5985, 0.9523], ["O", 0.884, 0.5222, 0.6695]]}, "structure_after_r2scan": {"lattice_angstrom": [[9.567, 5.524, 0.0], [-9.567, 5.524, 0.0], [0.0, 0.0, 48.252]], "sites_fractional": [["Ga", 0.0058, 0.4983, 0.582], ["Ga", 0.1723, 0.8367, 0.5817], ["Ga", 0.9978, 0.9952, 0.5813], ["Ga", 0.1643, 0.3328, 0.5806], ["Ga", 0.3405, 0.6693, 0.5812], ["Ga", 0.3294, 0.1614, 0.5809], ["Ga", 0.4996, 0.4972, 0.5804], ["Ga", 0.6645, 0.8293, 0.5807], ["Ga", 0.5063, 0.0024, 0.5812], ["Ga", 0.6649, 0.3366, 0.5824], ["Ga", 0.8389, 0.6728, 0.5816], ["Ga", 0.8296, 0.1644, 0.5818], ["N", 0.1705, 0.668, 0.569], ["N", 0.3395, 0.001, 0.5679], ["N", 0.1639, 0.1656, 0.5685], ["N", 0.3324, 0.498, 0.5679], ["N", 0.5024, 0.837, 0.5669], ["N", 0.4964, 0.3277, 0.5676], ["N", 0.668, 0.6637, 0.5676], ["N", 0.8321, 0.9989, 0.5685], ["N", 0.6679, 0.1724, 0.5682], ["N", 0.8378, 0.502, 0.5701], ["N", 0.007, 0.8355, 0.5672], ["N", 0.9965, 0.3294, 0.5679], ["Ga", 0.1674, 0.6673, 0.5283], ["Ga", 0.3345, 0.0001, 0.5278], ["Ga", 0.1662, 0.1665, 0.5279], ["Ga", 0.3333, 0.4999, 0.5277], ["Ga", 0.5003, 0.8342, 0.5274], ["Ga", 0.4996, 0.3321, 0.5277], ["Ga", 0.6671, 0.6664, 0.5277], ["Ga", 0.8331, 0.0, 0.5281], ["Ga", 0.6666, 0.1676, 0.528], ["Ga", 0.834, 0.5004, 0.5287], ["Ga", 0.0012, 0.8337, 0.5275], ["Ga", 0.999, 0.3325, 0.5277], ["N", 0.0, 0.5, 0.5144], ["N", 0.1667, 0.8333, 0.5144], ["N", 0.0, 0.0, 0.5144], ["N", 0.1667, 0.3333, 0.5144], ["N", 0.3333, 0.6667, 0.5144], ["N", 0.3333, 0.1667, 0.5144], ["N", 0.5, 0.5, 0.5144], ["N", 0.6667, 0.8333, 0.5144], ["N", 0.5, 0.0, 0.5144], ["N", 0.6667, 0.3333, 0.5144], ["N", 0.8333, 0.6667, 0.5144], ["N", 0.8333, 0.1667, 0.5144], ["Ga", 0.0, 0.5, 0.4738], ["Ga", 0.1667, 0.8333, 0.4738], ["Ga", 0.0, 0.0, 0.4738], ["Ga", 0.1667, 0.3333, 0.4738], ["Ga", 0.3333, 0.6667, 0.4738], ["Ga", 0.3333, 0.1667, 0.4738], ["Ga", 0.5, 0.5, 0.4738], ["Ga", 0.6667, 0.8333, 0.4738], ["Ga", 0.5, 0.0, 0.4738], ["Ga", 0.6667, 0.3333, 0.4738], ["Ga", 0.8333, 0.6667, 0.4738], ["Ga", 0.8333, 0.1667, 0.4738], ["N", 0.1667, 0.6667, 0.4606], ["N", 0.3333, 1.0, 0.4606], ["N", 0.1667, 0.1667, 0.4606], ["N", 0.3333, 0.5, 0.4606], ["N", 0.5, 0.8333, 0.4606], ["N", 0.5, 0.3333, 0.4606], ["N", 0.6667, 0.6667, 0.4606], ["N", 0.8333, 1.0, 0.4606], ["N", 0.6667, 0.1667, 0.4606], ["N", 0.8333, 0.5, 0.4606], ["N", 0.0, 0.8333, 0.4606], ["N", 1.0, 0.3333, 0.4606], ["Ga", 0.1667, 0.6667, 0.42], ["Ga", 0.3333, 1.0, 0.42], ["Ga", 0.1667, 0.1667, 0.42], ["Ga", 0.3333, 0.5, 0.42], ["Ga", 0.5, 0.8333, 0.42], ["Ga", 0.5, 0.3333, 0.42], ["Ga", 0.6667, 0.6667, 0.42], ["Ga", 0.8333, 1.0, 0.42], ["Ga", 0.6667, 0.1667, 0.42], ["Ga", 0.8333, 0.5, 0.42], ["Ga", 0.0, 0.8333, 0.42], ["Ga", 1.0, 0.3333, 0.42], ["N", 0.0, 0.5, 0.4067], ["N", 0.1667, 0.8333, 0.4067], ["N", 0.0, 0.0, 0.4067], ["N", 0.1667, 0.3333, 0.4067], ["N", 0.3333, 0.6667, 0.4067], ["N", 0.3333, 0.1667, 0.4067], ["N", 0.5, 0.5, 0.4067], ["N", 0.6667, 0.8333, 0.4067], ["N", 0.5, 0.0, 0.4067], ["N", 0.6667, 0.3333, 0.4067], ["N", 0.8333, 0.6667, 0.4067], ["N", 0.8333, 0.1667, 0.4067], ["Ga", 0.0, 0.5, 0.3662], ["Ga", 0.1667, 0.8333, 0.3662], ["Ga", 0.0, 0.0, 0.3662], ["Ga", 0.1667, 0.3333, 0.3662], ["Ga", 0.3333, 0.6667, 0.3662], ["Ga", 0.3333, 0.1667, 0.3662], ["Ga", 0.5, 0.5, 0.3662], ["Ga", 0.6667, 0.8333, 0.3662], ["Ga", 0.5, 0.0, 0.3662], ["Ga", 0.6667, 0.3333, 0.3662], ["Ga", 0.8333, 0.6667, 0.3662], ["Ga", 0.8333, 0.1667, 0.3662], ["N", 0.1667, 0.6667, 0.3529], ["N", 0.3333, 1.0, 0.3529], ["N", 0.1667, 0.1667, 0.3529], ["N", 0.3333, 0.5, 0.3529], ["N", 0.5, 0.8333, 0.3529], ["N", 0.5, 0.3333, 0.3529], ["N", 0.6667, 0.6667, 0.3529], ["N", 0.8333, 1.0, 0.3529], ["N", 0.6667, 0.1667, 0.3529], ["N", 0.8333, 0.5, 0.3529], ["N", 0.0, 0.8333, 0.3529], ["N", 1.0, 0.3333, 0.3529], ["H", 0.3333, 1.0, 0.3318], ["H", 0.1667, 0.1667, 0.3318], ["H", 0.3333, 0.5, 0.3318], ["H", 0.5, 0.8333, 0.3318], ["H", 0.6667, 0.6667, 0.3318], ["H", 0.6667, 0.1667, 0.3318], ["H", 0.8333, 0.5, 0.3318], ["H", 0.0, 0.8333, 0.3318], ["H", 1.0, 0.3333, 0.3318], ["Ga", 0.9923, 0.5004, 0.0012], ["Ga", 0.1722, 0.8369, 0.9989], ["Ga", 0.9959, 0.9998, 0.9962], ["Ga", 0.1647, 0.3306, 0.9988], ["Ga", 0.3269, 0.6643, 0.0018], ["Ga", 0.346, 0.1774, 0.0002], ["Ga", 0.4991, 0.5078, 0.0033], ["Ga", 0.6656, 0.8317, 0.0014], ["Ga", 0.4989, 0.9984, 0.999], ["Ga", 0.6508, 0.326, 0.0008], ["Ga", 0.8306, 0.6629, 0.0008], ["Ga", 0.8413, 0.1673, 0.0009], ["N", 0.1624, 0.6672, 0.0135], ["N", 0.3357, 0.0053, 0.0128], ["N", 0.1681, 0.1644, 0.0108], ["N", 0.3298, 0.5004, 0.0151], ["N", 0.4962, 0.8314, 0.0131], ["N", 0.4985, 0.3436, 0.0161], ["N", 0.6689, 0.6676, 0.0145], ["N", 0.8322, 0.9957, 0.0141], ["N", 0.6685, 0.1655, 0.0114], ["N", 0.8224, 0.4906, 0.0138], ["N", 0.0018, 0.8319, 0.0117], ["N", 0.004, 0.3398, 0.0133], ["Ga", 0.1661, 0.6671, 0.054], ["Ga", 0.3332, 0.0004, 0.0536], ["Ga", 0.1665, 0.1659, 0.0526], ["Ga", 0.3324, 0.4997, 0.0546], ["Ga", 0.4996, 0.8331, 0.0538], ["Ga", 0.4997, 0.3347, 0.0555], ["Ga", 0.6675, 0.6669, 0.0546], ["Ga", 0.8339, 0.9988, 0.0539], ["Ga", 0.6672, 0.1663, 0.0533], ["Ga", 0.8316, 0.4987, 0.0541], ["Ga", 0.0008, 0.8338, 0.0527], ["Ga", 0.0015, 0.3349, 0.0538], ["N", 0.0, 0.5, 0.0671], ["N", 0.1667, 0.8333, 0.0671], ["N", 0.0, 0.0, 0.0671], ["N", 0.1667, 0.3333, 0.0671], ["N", 0.3333, 0.6667, 0.0671], ["N", 0.3333, 0.1667, 0.0671], ["N", 0.5, 0.5, 0.0671], ["N", 0.6667, 0.8333, 0.0671], ["N", 0.5, 0.0, 0.0671], ["N", 0.6667, 0.3333, 0.0671], ["N", 0.8333, 0.6667, 0.0671], ["N", 0.8333, 0.1667, 0.0671], ["Ga", 0.0, 0.5, 0.1076], ["Ga", 0.1667, 0.8333, 0.1076], ["Ga", 0.0, 0.0, 0.1076], ["Ga", 0.1667, 0.3333, 0.1076], ["Ga", 0.3333, 0.6667, 0.1076], ["Ga", 0.3333, 0.1667, 0.1076], ["Ga", 0.5, 0.5, 0.1076], ["Ga", 0.6667, 0.8333, 0.1076], ["Ga", 0.5, 0.0, 0.1076], ["Ga", 0.6667, 0.3333, 0.1076], ["Ga", 0.8333, 0.6667, 0.1076], ["Ga", 0.8333, 0.1667, 0.1076], ["N", 0.1667, 0.6667, 0.1209], ["N", 0.3333, 1.0, 0.1209], ["N", 0.1667, 0.1667, 0.1209], ["N", 0.3333, 0.5, 0.1209], ["N", 0.5, 0.8333, 0.1209], ["N", 0.5, 0.3333, 0.1209], ["N", 0.6667, 0.6667, 0.1209], ["N", 0.8333, 1.0, 0.1209], ["N", 0.6667, 0.1667, 0.1209], ["N", 0.8333, 0.5, 0.1209], ["N", 0.0, 0.8333, 0.1209], ["N", 1.0, 0.3333, 0.1209], ["Ga", 0.1667, 0.6667, 0.1615], ["Ga", 0.3333, 1.0, 0.1615], ["Ga", 0.1667, 0.1667, 0.1615], ["Ga", 0.3333, 0.5, 0.1615], ["Ga", 0.5, 0.8333, 0.1615], ["Ga", 0.5, 0.3333, 0.1615], ["Ga", 0.6667, 0.6667, 0.1615], ["Ga", 0.8333, 1.0, 0.1615], ["Ga", 0.6667, 0.1667, 0.1615], ["Ga", 0.8333, 0.5, 0.1615], ["Ga", 0.0, 0.8333, 0.1615], ["Ga", 1.0, 0.3333, 0.1615], ["N", 0.0, 0.5, 0.1747], ["N", 0.1667, 0.8333, 0.1747], ["N", 0.0, 0.0, 0.1747], ["N", 0.1667, 0.3333, 0.1747], ["N", 0.3333, 0.6667, 0.1747], ["N", 0.3333, 0.1667, 0.1747], ["N", 0.5, 0.5, 0.1747], ["N", 0.6667, 0.8333, 0.1747], ["N", 0.5, 0.0, 0.1747], ["N", 0.6667, 0.3333, 0.1747], ["N", 0.8333, 0.6667, 0.1747], ["N", 0.8333, 0.1667, 0.1747], ["Ga", 0.0, 0.5, 0.2153], ["Ga", 0.1667, 0.8333, 0.2153], ["Ga", 0.0, 0.0, 0.2153], ["Ga", 0.1667, 0.3333, 0.2153], ["Ga", 0.3333, 0.6667, 0.2153], ["Ga", 0.3333, 0.1667, 0.2153], ["Ga", 0.5, 0.5, 0.2153], ["Ga", 0.6667, 0.8333, 0.2153], ["Ga", 0.5, 0.0, 0.2153], ["Ga", 0.6667, 0.3333, 0.2153], ["Ga", 0.8333, 0.6667, 0.2153], ["Ga", 0.8333, 0.1667, 0.2153], ["N", 0.1667, 0.6667, 0.2286], ["N", 0.3333, 1.0, 0.2286], ["N", 0.1667, 0.1667, 0.2286], ["N", 0.3333, 0.5, 0.2286], ["N", 0.5, 0.8333, 0.2286], ["N", 0.5, 0.3333, 0.2286], ["N", 0.6667, 0.6667, 0.2286], ["N", 0.8333, 1.0, 0.2286], ["N", 0.6667, 0.1667, 0.2286], ["N", 0.8333, 0.5, 0.2286], ["N", 0.0, 0.8333, 0.2286], ["N", 1.0, 0.3333, 0.2286], ["H", 0.3333, 1.0, 0.2497], ["H", 0.1667, 0.1667, 0.2497], ["H", 0.3333, 0.5, 0.2497], ["H", 0.5, 0.8333, 0.2497], ["H", 0.6667, 0.6667, 0.2497], ["H", 0.6667, 0.1667, 0.2497], ["H", 0.8333, 0.5, 0.2497], ["H", 0.0, 0.8333, 0.2497], ["H", 1.0, 0.3333, 0.2497], ["O", 0.5538, 0.4035, 0.6593], ["B", 0.0057, 0.7927, 0.915], ["O", 0.8867, 0.0337, 0.9277], ["B", 0.6556, 0.2674, 0.8342], ["B", 0.9372, 0.9474, 0.9359], ["B", 0.7485, 0.3664, 0.7904], ["O", 0.922, 0.8481, 0.9168], ["O", 0.0083, 0.7075, 0.695], ["O", 0.6601, 0.805, 0.9641], ["O", 0.2417, 0.3713, 0.9634], ["O", 0.1609, 0.4726, 0.6585], ["O", 0.5168, 0.6461, 0.7567], ["O", 0.5408, 0.0197, 0.6203], ["O", 0.2824, 0.1648, 0.7905], ["O", 0.5051, 0.7899, 0.6573], ["B", 0.2319, 0.8288, 0.9055], ["O", 0.4799, 0.1739, 0.8826], ["O", 0.3525, 0.435, 0.8486], ["B", 0.1212, 0.4288, 0.6324], ["Mg", 0.2912, 0.5622, 0.8236], ["O", 0.1376, 0.3902, 0.8051], ["Mg", 0.025, 0.7832, 0.7814], ["O", 0.6493, 0.8539, 0.8046], ["B", 0.5629, 0.4097, 0.6308], ["B", 0.8745, 0.1252, 0.9444], ["O", 0.1418, 0.327, 0.6195], ["B", 0.5176, 0.2416, 0.9427], ["O", 0.3224, 0.0135, 0.6577], ["Mg", 0.165, 0.1826, 0.6414], ["O", 0.7583, 0.5854, 0.698], ["O", 0.5996, 0.8716, 0.7383], ["O", 0.2783, 0.1143, 0.6182], ["Mg", 0.4483, 0.136, 0.7837], ["O", 0.2443, 0.7321, 0.6761], ["O", 0.7304, 0.3925, 0.8476], ["B", 0.7603, 0.9881, 0.7979], ["B", 0.6678, 0.0845, 0.6881], ["Mg", 0.5205, 0.8899, 0.7778], ["B", 0.9102, 0.8392, 0.6313], ["O", 0.8535, 0.9826, 0.6886], ["O", 0.4804, 0.5565, 0.9636], ["O", 0.4146, 0.9576, 0.8033], ["O", 0.0522, 0.9772, 0.7775], ["O", 0.9806, 0.5343, 0.9631], ["B", 0.5991, 0.7452, 0.7382], ["O", 0.228, 0.8247, 0.9615], ["Mg", 0.689, 0.3396, 0.6662], ["B", 0.3927, 0.6006, 0.7705], ["O", 0.3591, 0.6139, 0.9017], ["O", 0.6466, 0.273, 0.9332], ["O", 0.6641, 0.1322, 0.6609], ["O", 0.16, 0.7733, 0.8061], ["O", 0.6158, 0.148, 0.849], ["O", 0.5444, 0.9783, 0.6977], ["O", 0.6714, 0.1411, 0.8961], ["O", 0.8892, 0.8336, 0.6594], ["O", 0.996, 0.1656, 0.7208], ["Mg", 0.1554, 0.6325, 0.9409], ["O", 0.3265, 0.2122, 0.8384], ["O", 0.7898, 0.1446, 0.7027], ["B", 0.9457, 0.9557, 0.6742], ["B", 0.232, 0.1478, 0.8174], ["O", 0.9258, 0.8274, 0.8117], ["B", 0.5018, 0.5459, 0.8505], ["O", 0.546, 0.5994, 0.8779], ["B", 0.6716, 0.102, 0.6319], ["O", 0.6875, 0.7259, 0.7219], ["O", 0.1798, 0.1444, 0.7426], ["O", 0.3669, 0.6837, 0.7869], ["B", 0.8823, 0.0962, 0.7041], ["B", 0.3566, 0.9123, 0.9483], ["O", 0.0984, 0.063, 0.8244], ["O", 0.2641, 0.9933, 0.7603], ["O", 0.999, 0.7264, 0.7444], ["B", 0.5142, 0.2061, 0.7213], ["Mg", 0.4279, 0.9145, 0.6573], ["B", 0.1894, 0.0715, 0.7666], ["B", 0.6348, 0.7677, 0.8264], ["Mg", 0.0727, 0.5973, 0.6555], ["O", 0.6095, 0.2641, 0.7024], ["O", 0.4423, 0.9524, 0.7444], ["O", 0.5007, 0.242, 0.9711], ["O", 0.7224, 0.071, 0.7854], ["O", 0.9814, 0.9725, 0.6192], ["B", 0.7146, 0.5081, 0.8439], ["O", 0.3032, 0.4585, 0.7673], ["O", 0.4099, 0.2223, 0.9263], ["B", 0.8761, 0.6003, 0.687], ["B", 0.2776, 0.7714, 0.7023], ["Mg", 0.2695, 0.1065, 0.686], ["O", 0.3828, 0.6786, 0.6178], ["O", 0.2971, 0.611, 0.9628], ["B", 0.5141, 0.7603, 0.6304], ["B", 0.2696, 0.9969, 0.6316], ["O", 0.8684, 0.3756, 0.7944], ["O", 0.3536, 0.9152, 0.9196], ["B", 0.333, 0.5072, 0.961], ["O", 0.9772, 0.6656, 0.927], ["O", 0.6252, 0.2648, 0.8061], ["B", 0.4979, 0.8924, 0.7233], ["O", 0.3138, 0.2828, 0.6696], ["B", 0.7015, 0.1952, 0.922], ["O", 0.0023, 0.9531, 0.9602], ["B", 0.4136, 0.2273, 0.8976], ["B", 0.3411, 0.3107, 0.8568], ["B", 0.9941, 0.9812, 0.8044], ["O", 0.7965, 0.1627, 0.6196], ["O", 0.3803, 0.7564, 0.7146], ["O", 0.6402, 0.8122, 0.6177], ["O", 0.2184, 0.8399, 0.7185], ["O", 0.6443, 0.355, 0.6207], ["B", 0.3281, 0.9742, 0.7365], ["O", 0.8349, 0.6352, 0.8417], ["Mg", 0.9275, 0.2414, 0.7926], ["B", 0.1782, 0.3755, 0.7798], ["O", 0.9359, 0.1597, 0.97], ["B", 0.6267, 0.4034, 0.7521], ["O", 0.6087, 0.4883, 0.7353], ["O", 0.4796, 0.9843, 0.9613], ["O", 0.2016, 0.6934, 0.9006], ["O", 0.7468, 0.794, 0.8427], ["B", 0.2869, 0.8607, 0.8048], ["O", 0.2112, 0.8664, 0.6194], ["O", 0.0828, 0.0498, 0.6735], ["O", 0.4941, 0.4628, 0.6172], ["O", 0.3792, 0.0903, 0.7169], ["O", 0.584, 0.485, 0.841], ["O", 0.7221, 0.4503, 0.7729], ["O", 0.898, 0.0367, 0.8035], ["B", 0.0853, 0.1891, 0.7417], ["O", 0.576, 0.6841, 0.9222], ["O", 0.5377, 0.257, 0.7495], ["O", 0.4536, 0.5208, 0.6846], ["O", 0.7979, 0.1883, 0.9383], ["B", 0.2846, 0.65, 0.8835], ["O", 0.1328, 0.8661, 0.902], ["O", 0.8109, 0.616, 0.9637], ["B", 0.5889, 0.1548, 0.8766], ["B", 0.4907, 0.6284, 0.8992], ["O", 0.0742, 0.2635, 0.7643], ["O", 0.0538, 0.4935, 0.6191], ["B", 0.4348, 0.4067, 0.6721], ["Mg", 0.3555, 0.612, 0.6727], ["O", 0.276, 0.6511, 0.8569], ["B", 0.0614, 0.7544, 0.7207], ["B", 0.8381, 0.7548, 0.8328], ["O", 0.3508, 0.2906, 0.885], ["O", 0.5092, 0.6532, 0.831], ["B", 0.6836, 0.6009, 0.7182], ["B", 0.5783, 0.6902, 0.9495], ["O", 0.8655, 0.7148, 0.6182], ["B", 0.9123, 0.6022, 0.9518], ["O", 0.8768, 0.5092, 0.6684]]}, "definitions": "The barrier for holes is the channel's valence edge less the insulator's, and that for electrons is the insulator's conduction edge less the channel's. By our own rule, the glass's valence edge passes over one filled level for every 20 anions, which in oxides usually puts it 0.2 to 0.7 eV under the highest, and with nitrogen can put it further. Its conduction edge passes over up to as many empty levels that are spread over fewer than ten atoms.", "run_times": ["r²SCAN and HSE06 on the channel's crystal (4 atoms): 11 s on 16 vCPUs (Intel Xeon).", "melt, quench and vibrations of the glass with PET-MAD, 6 runs (132 atoms): 3,527 to 3,620 s each on 4 vCPUs (AMD EPYC).", "r²SCAN relaxation of the glass in the DFT code, 6 runs (132 atoms): 134 to 739 s each on 16 vCPUs (AMD EPYC, Intel Xeon).", "levels of the glass in the DFT code, once with HSE06 and twice with dielectric-dependent PBE0, 6 runs (132 atoms): 233 to 580 s each on 16 vCPUs (AMD EPYC, Intel Xeon).", "melt and quench of the insulator on the channel with PET-MAD, 10 runs (321 atoms): 1,649 to 3,174 s each on 16 vCPUs (AMD EPYC, Intel Xeon).", "r²SCAN relaxation of the stack in the DFT code, 10 runs (411 atoms): 580 to 1,774 s each on 16 vCPUs (Intel Xeon)."]}